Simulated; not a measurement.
{"formula": "CaAl", "space_group": "Pbcm", "property": "relaxed structure and formation energy", "method": {"name": "r²SCAN", "program": "dft", "known_error": "On alloys and other crystals with few anions or none in our tests, it missed measured formation enthalpies by 0.05 eV per atom and volumes by 1.5% on average. Its competing phases and elements may have used any of our builds. Put on one zero, their energies agreed within 0.13 meV per atom in nine of ten, but about one magnetic run in fifty ended in another state."}, "notes": ["A learned potential took the relaxation's first steps, and DFT finished it. No distortion of lower symmetry was looked for, except any that an order of spins or orbitals brings, so the crystal may be unstable against one.", "The hull is built from a list of measured and predicted phases of these elements, in the same method. Most of those were relaxed by a learned potential and then loosely by DFT, which in a few left the potential's cell as it was.", "The states at the Fermi level are averaged over about 0.1 eV.", "A label such as Ca1 counts that element's sites, in the structure's order.", "The formation energy is relative to fcc Ca and fcc Al."], "values": {"formation_energy_eV_per_atom": -0.275, "energy_above_hull_meV_per_atom": 14, "cohesive_energy_eV_per_atom": 3.11, "band_gap_eV": 0.0, "states_at_fermi_level_per_eV_per_atom": 0.71, "unenhanced_sommerfeld_coefficient_mJ_per_K2_per_mol_of_atoms": 1.67, "density_g_per_cm3": 2.15, "volume_Å3_per_atom": 25.92, "magnetic_order": "none", "dimensions_of_bonding": 3, "is_polar": false, "nearest_neighbours_Å": {"Al–Al": 2.71, "Ca–Al": 3.16}, "neighbours": {"Ca1": "8 Al at 3.19 to 3.55 Å and 5 Ca (1 at 3.47, 2 at 3.50 and 2 at 3.67 Å)", "Ca2": "8 Al at 3.16 to 3.53 Å and 5 Ca (1 at 3.47, 2 at 3.49 and 2 at 3.67 Å)", "Al1": "4 Al (2 at 2.71 and 2 at 2.87 Å) and 8 Ca (4 at 3.46, 2 at 3.53 and 2 at 3.55 Å) [icosahedron]", "Al2": "2 Al at 2.71 Å (64° apart) and 8 Ca at 3.16 to 3.39 Å"}, "lowest_mixture_of_other_formulas": [{"formula": "Ca4Al5", "space_group": "P6_3/mmc", "share_of_atoms": 0.804, "formation_energy_eV_per_atom": -0.315, "structure_is_by_analogy": true}, {"formula": "Ca8Al3", "space_group": "P-1", "share_of_atoms": 0.196, "formation_energy_eV_per_atom": -0.185, "structure_is_from": "the Materials Project"}], "energy_above_that_mixture_meV_per_atom": 14}, "structure": {"cell": {"a": 6.07, "b": 11.888, "c": 5.746}, "sites": [["Ca", "4d", 0.1009, 0.166, 0.25], ["Ca", "4d", 0.3411, 0.4812, 0.25], ["Al", "4c", 0.5921, 0.25, 0], ["Al", "4d", 0.1652, 0.8979, 0.25]], "relaxed_in": "r²SCAN", "before_relaxation": {"source": "a calculated one from the Alexandria database", "space_group": "Pbcm", "cell": {"a": 6.068, "b": 11.91, "c": 5.755}, "sites": [["Ca", "4d", 0.1047, 0.1667, 0.25], ["Ca", "4d", 0.3408, 0.4825, 0.25], ["Al", "4c", 0.5915, 0.25, 0], ["Al", "4d", 0.163, 0.8991, 0.25]]}}, "notes_on_the_results": {"notes": ["Another structure of this formula, one built by analogy with a form of EuAl, in space group Pmmn, lies 14 meV per atom below the crystal. That structure has a formation energy of −0.289 eV per atom and 26.1 Å³ per atom, and is listed with 20 atoms in its primitive cell. On its own mesh of k-points, that structure's gap is zero in r²SCAN.", "No lower state came from starting with parallel or opposed spins. The first, coarse run had moments, which died in the relaxation."]}, "run_times": {"relaxation_and_ground_state": ["The learned potential PET-MAD, first guess at the structure, which DFT may not use (16 atoms): 15 s on 4 vCPUs (Intel Xeon).", "r²SCAN single point, 2 runs (16 atoms): 15 s (72 k-points, light settings) and 43 s (24 k-points, spin-polarised) on 4 vCPUs (Intel Xeon).", "r²SCAN single point, 8 runs (16 atoms): from 9 s to 27 s (both of those: 72 k-points, spin-polarised, light settings) on 16 vCPUs, summing to 2.2 min.", "r²SCAN relaxation, 2 runs (16 atoms, 100 k-points, spin-polarised, 5 steps): 28 to 54 s each on 16 vCPUs (Intel Xeon).", "r²SCAN single point with band energies (16 atoms, 120 k-points, bands at 135 k-points): 21 s on 16 vCPUs (Intel Xeon).", "Together these used 68 vCPU-minutes."]}}